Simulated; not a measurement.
{"formula": "Co3Ni", "space_group": "P2_1/m", "property": "plasma frequency and Fermi velocity", "method": {"name": "r²SCAN", "program": "The DFT code and BoltzTraP2 26.3.1", "known_error": "In our tests on 28 metals, its plasma frequencies missed the measured ones by 13% in the median and were mostly too high, most of all in the magnets Fe and FeSn, at 1.7 and 2.6 times the measured."}, "notes": ["BoltzTraP2 interpolated the bands from 13704 irreducible k-points. The sums over the Fermi surface are at 300 K, without spin–orbit coupling. The plasma frequency is Drude's, unscreened. All electrons are taken to have one mean free path λ, which isn't calculated. Correlations that make electrons heavier are left out.", "These are the figures of the magnetic order that is given, and can change much with that order.", "The remaining notes are on the crystal's structure and ground state.", "r²SCAN puts the magnetic metals Cr, Fe and Co too low in energy beside many of their compounds, so one that has been made can seem unstable, most of all where that element is among its competing phases.", "r²SCAN can give a metal moments that are too large, or that the real one lacks, and can choose the wrong order."], "caution": "The crystal's structure or ground state is in some doubt; see the notes after the results.", "structure": {"cell": {"a": 4.282, "b": 3.986, "c": 4.966, "beta": 90.17}, "sites": [["Co", "2e", 0.0794, 0.25, 0.1249], ["Co", "2e", 0.5824, 0.25, 0.3758], ["Co", "2e", 0.5836, 0.25, 0.8744], ["Ni", "2e", 0.0811, 0.25, 0.6226]], "relaxed_in": "r²SCAN", "starting_structure": "a calculated one from the Alexandria database"}, "values": {"plasma_frequency_eV": 6.24, "rms_fermi_velocity_1e5_m_per_s": 5.07, "resistivity_times_mean_free_path_1e-16_ohm_m2": 8.78, "lowest_plasma_frequency_eV": 6.11, "highest_plasma_frequency_eV": 6.34, "resistivity_times_mean_free_path_along_best_axis_1e-16_ohm_m2": 7.54, "resistivity_times_mean_free_path_along_worst_axis_1e-16_ohm_m2": 9.79, "spin_polarisation_of_current_percent": 73}, "ground_state": {"method": "r²SCAN", "program": "dft", "energy_above_hull_meV_per_atom": 21, "magnetic_order": "ferromagnetic"}, "notes_on_the_results": {"notes": ["The plasma frequency is 6.34 eV along b, 6.27 at 6° from the normal to the ab plane and 6.11 at 6° from a, with a root mean square of 6.24.", "The resistivity times λ is 7.54 × 10⁻¹⁶ Ω m² along b, 9.34 at 2° from the normal to the ab plane and 9.79 at 2° from a, with a harmonic mean of 8.78.", "The mean plasma frequency is 5.81 eV for the majority spin and 2.30 eV for the minority spin, which add in squares. In these sums the two spins have 0.13 and 0.49 states per eV and atom, with root-mean-square velocities of 10.3 and 2.10 × 10⁵ m/s. With one relaxation time, the current's spin polarisation is 73%, in favour of the majority spin.", "The remaining notes are on the crystal's structure and ground state.", "The crystal lies 21 meV per atom above another structure of this formula, one from the Materials Project in space group P6_3/mmc."]}, "run_times": {"this_property": ["r²SCAN single point with band energies, 54 runs (8 atoms, 1,008 k-points, spin-polarised): from 16 s to 38 s (both of those: bands at 428 k-points) on 16 vCPUs (AMD EPYC), summing to 27 min.", "BoltzTraP2, band interpolation and Boltzmann transport, 3 runs (8 atoms): from 30 s (18 bands, 650 irreducible k-points) to 49 s (18 bands, 1,666 irreducible k-points) on 4 vCPUs (AMD EPYC), summing to 1.9 min.", "BoltzTraP2, band interpolation and Boltzmann transport, 2 runs (8 atoms, 19 bands): 85 s (4,704 irreducible k-points) and 11 min (13,704 irreducible k-points) on 32 vCPUs (Intel Xeon).", "Together these used 14 vCPU-hours."]}}